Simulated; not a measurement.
{"formula": "CaYPt2Ga2", "space_group": "P-3m1", "property": "plasma frequency and Fermi velocity", "method": {"name": "r²SCAN", "program": "The DFT code and BoltzTraP2 26.3.1", "known_error": "In our tests on 28 metals, its plasma frequencies missed the measured ones by 13% in the median and were mostly too high, most of all in the magnets Fe and FeSn, at 1.7 and 2.6 times the measured."}, "notes": ["BoltzTraP2 interpolated the bands from 523 irreducible k-points. The sums over the Fermi surface are at 300 K, without spin–orbit coupling. The plasma frequency is Drude's, unscreened. All electrons are taken to have one mean free path λ, which isn't calculated. Correlations that make electrons heavier are left out."], "structure": {"cell": {"a": 4.379, "c": 7.448}, "sites": [["Ca", "1a", 0, 0, 0], ["Y", "1b", 0, 0, 0.5], ["Pt", "2d", "1/3", "2/3", 0.2749], ["Ga", "2d", "1/3", "2/3", 0.7378]], "relaxed_in": "r²SCAN", "starting_structure": "a calculated one from the Alexandria database"}, "values": {"plasma_frequency_eV": 5.38, "rms_fermi_velocity_1e5_m_per_s": 6.54, "resistivity_times_mean_free_path_1e-16_ohm_m2": 12.1, "lowest_plasma_frequency_eV": 3.71, "highest_plasma_frequency_eV": 6.05, "resistivity_times_mean_free_path_along_best_axis_1e-16_ohm_m2": 10.1, "resistivity_times_mean_free_path_along_worst_axis_1e-16_ohm_m2": 19.8}, "ground_state": {"method": "r²SCAN", "program": "dft", "energy_above_hull_meV_per_atom": 43, "magnetic_order": "none"}, "notes_on_the_results": {"notes": ["The plasma frequency is 6.05 eV in the ab plane and 3.71 along c, with a root mean square of 5.38. On their own k-mesh, these sums have 0.54 states per eV and atom at the Fermi level.", "The resistivity times λ is 10.1 × 10⁻¹⁶ Ω m² in the ab plane and 19.8 along c, with a harmonic mean of 12.1."]}, "run_times": {"this_property": ["r²SCAN single point with band energies, 2 runs (6 atoms, 450 k-points): 20 s (bands at 82 k-points) and 23 s (bands at 211 k-points) on 4 vCPUs (AMD EPYC).", "r²SCAN single point with band energies, 3 runs (6 atoms, 450 k-points): from 9 s (bands at 320 k-points) to 11 s (bands at 523 k-points) on 16 vCPUs (AMD EPYC), summing to 29 s.", "BoltzTraP2, band interpolation and Boltzmann transport, 3 runs (6 atoms, 5 bands): from 9 s (82 irreducible k-points) to 10 s (523 irreducible k-points) on 4 vCPUs (AMD EPYC), summing to 28 s.", "Together these used 12 vCPU-minutes."]}}